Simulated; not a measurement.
{"formula": "BaHo2O4", "space_group": "Pnma", "property": "phonon spectrum", "method": {"name": "harmonic phonons by finite displacements in r²SCAN", "program": "Our DFT code for the forces and phonopy 4.13 for the interpolation, with our own scripts for the force constants and sums", "known_error": "In our tests of r²SCAN on insulators without moments, the highest optical frequency at Γ, without any longitudinal shift, was typically 1.3% from the measured one (91 crystals) and the entropy at 298 K 1.2% (62), with nine in ten within about 6 and 4%, but one soft polar mode was 30% too low."}, "notes": ["The force constants are from frozen waves at 8 distinct wavevectors, on a superlattice that is at least 6 Å across.", "The LO–TO splitting is from Born charges and ε∞ found by perturbation theory in our DFT code with r²SCAN.", "The optical frequencies at Γ are without the shift of the longitudinal modes.", "On a superlattice under 10 Å across the displacements may be off by 5% or more, since it has few of the long waves on which they rest.", "The sums over the modes are given whether or not the crystal survives to each temperature, and leave out anharmonicity and thermal expansion.", "The sums also lack the part of the 4f electrons that are held in the core.", "An instability between the calculated wavevectors could be missed, as could a weak one to a uniform strain.", "The Debye temperature is that of a Debye spectrum with the same mean frequency, and can lie far from the usual one, which rests on the sound waves.", "The dispersion's lines are in the reciprocal axes of the conventional cell, and run from Γ up to the wave that doubles the primitive cell. A point with * is interpolated, which is least sure for the lowest branches, and can make a real mode imaginary. At ζ = 0 the longitudinal modes have their shift for that direction. On a superlattice under 10 Å across, a low mode with * can be off by half or more, as one was in our test of HfVGe.", "Wavevectors q are in the reciprocal axes of the conventional cell.", "Our tests of these vibrations against measurement had no crystal with a partly filled 4f shell in the core.", "The remaining notes are on the crystal's structure and ground state.", "Ho is calculated as trivalent, with its 4f electrons held in the core, so their moment and levels are left out. Its PAW file is pslibrary's, regenerated with an added f projector that was set by agreement with VASP.", "The gap in r²SCAN is usually too narrow, but the 4f levels that are left out, above all Pr's and Tb's, can really lie inside a wide gap, and make the real one narrower still."], "caution": "The crystal's structure or ground state is in some doubt; see the notes after the results.", "values": {"has_imaginary_modes": false, "highest_frequency_cm-1": 583, "optical_frequencies_at_gamma_cm-1": [51, 64, 67, 68, 68, 69, 69, 73, 77, 78, 79, 84, 86, 92, 92, 94, 97, 101, 101, 114, 120, 124, 129, 140, 149, 153, 160, 167, 170, 172, 176, 185, 186, 214, 215, 235, 240, 245, 252, 263, 267, 273, 274, 282, 282, 289, 290, 297, 315, 324, 327, 328, 330, 332, 344, 345, 359, 363, 377, 377, 379, 384, 384, 385, 389, 390, 413, 422, 431, 434, 461, 471, 481, 486, 542, 542, 546, 573, 575, 576, 581], "highest_longitudinal_frequency_at_gamma_cm-1": 582, "frequencies_at_zone_boundary_cm-1": {"q = (0, 0, 1/2)": [36, 36, 38, 38, 64, 64, 67, 67, 72, 72, 76, 76, 80, 80, 84, 84, 85, 85, 92, 92, 98, 98, 118, 118, 132, 132, 143, 143, 160, 160, 166, 166, 177, 177, 185, 185, 213, 213, 243, 243, 259, 259, 260, 260, 276, 276, 283, 283, 297, 297, 313, 313, 327, 327, 331, 331, 346, 346, 355, 355, 374, 374, 382, 382, 387, 387, 388, 388, 416, 416, 432, 432, 465, 465, 483, 483, 540, 540, 548, 548, 574, 574, 582, 582], "q = (1/2, 0, 0)": [40, 40, 44, 44, 59, 59, 70, 70, 73, 73, 76, 76, 78, 78, 84, 84, 86, 86, 98, 98, 99, 99, 120, 120, 124, 124, 139, 139, 151, 151, 172, 172, 176, 176, 191, 191, 209, 209, 234, 234, 258, 258, 265, 265, 277, 277, 279, 279, 302, 302, 323, 323, 323, 323, 333, 333, 345, 345, 366, 366, 377, 377, 384, 384, 390, 390, 391, 391, 398, 398, 427, 427, 465, 465, 483, 483, 540, 540, 548, 548, 574, 574, 580, 580], "q = (1/2, 0, 1/2)": [50, 50, 52, 52, 52, 52, 56, 56, 70, 70, 76, 76, 90, 90, 94, 94, 97, 97, 98, 98, 103, 103, 109, 109, 120, 120, 120, 120, 161, 161, 169, 169, 177, 177, 190, 190, 218, 218, 229, 229, 265, 265, 267, 267, 272, 272, 282, 282, 304, 304, 322, 322, 322, 322, 323, 323, 346, 346, 374, 374, 374, 374, 387, 387, 389, 389, 392, 392, 401, 401, 424, 424, 465, 465, 482, 482, 540, 540, 548, 548, 574, 574, 581, 581], "q = (0, 1/2, 1/2)": [76, 76, 80, 80, 86, 86, 88, 88, 111, 111, 115, 115, 120, 120, 120, 120, 124, 124, 133, 133, 136, 136, 141, 141, 154, 154, 166, 166, 190, 190, 193, 193, 203, 203, 205, 205, 218, 218, 231, 231, 242, 242, 247, 247, 296, 296, 302, 302, 314, 314, 328, 328, 333, 333, 342, 342, 362, 362, 373, 373, 380, 380, 391, 391, 398, 398, 406, 406, 408, 408, 422, 422, 432, 432, 435, 435, 515, 515, 519, 519, 525, 525, 537, 537], "q = (0, 1/2, 0)": [77, 77, 79, 79, 85, 85, 88, 88, 110, 110, 111, 111, 119, 119, 125, 125, 128, 128, 128, 128, 137, 137, 144, 144, 155, 155, 163, 163, 189, 189, 194, 194, 201, 201, 206, 206, 223, 223, 231, 231, 237, 237, 248, 248, 298, 298, 298, 298, 318, 318, 330, 330, 332, 332, 341, 341, 356, 356, 370, 370, 382, 382, 391, 391, 396, 396, 399, 399, 420, 420, 425, 425, 431, 431, 433, 433, 516, 516, 517, 517, 531, 531, 532, 532], "q = (1/2, 1/2, 1/2)": [78, 78, 78, 78, 85, 85, 85, 85, 114, 114, 114, 114, 122, 122, 122, 122, 128, 128, 128, 128, 140, 140, 140, 140, 159, 159, 159, 159, 190, 190, 190, 190, 205, 205, 205, 205, 226, 226, 226, 226, 244, 244, 244, 244, 306, 306, 306, 306, 317, 317, 317, 317, 333, 333, 333, 333, 370, 370, 370, 370, 383, 383, 383, 383, 401, 401, 401, 401, 420, 420, 420, 420, 431, 431, 431, 431, 514, 514, 514, 514, 533, 533, 533, 533], "q = (1/2, 1/2, 0)": [79, 79, 79, 79, 84, 84, 84, 84, 109, 109, 109, 109, 122, 122, 122, 122, 132, 132, 132, 132, 142, 142, 142, 142, 156, 156, 156, 156, 190, 190, 190, 190, 205, 205, 205, 205, 228, 228, 228, 228, 243, 243, 243, 243, 307, 307, 307, 307, 315, 315, 315, 315, 335, 335, 335, 335, 365, 365, 365, 365, 390, 390, 390, 390, 396, 396, 396, 396, 422, 422, 422, 422, 431, 431, 431, 431, 516, 516, 516, 516, 532, 532, 532, 532]}, "dispersion_cm-1": {"(ζ, 0, 0)": {"ζ = 0": [0, 0, 0, 51, 64, 67, 68, 68, 69, 69, 73, 77, 79, 79, 84, 86, 92, 92, 94, 97, 101, 101, 114, 120, 124, 129, 140, 153, 159, 160, 167, 171, 172, 176, 185, 186, 214, 215, 240, 240, 249, 252, 263, 267, 273, 274, 282, 289, 290, 297, 315, 324, 327, 328, 329, 332, 344, 345, 359, 363, 377, 377, 379, 384, 384, 385, 389, 390, 403, 413, 431, 434, 459, 471, 481, 486, 539, 543, 546, 549, 573, 575, 576, 581], "ζ = 1/4*": [21, 22, 39, 52, 59, 62, 63, 68, 71, 72, 73, 77, 78, 79, 85, 86, 90, 94, 95, 100, 101, 106, 110, 112, 126, 134, 136, 140, 159, 160, 168, 169, 175, 176, 188, 188, 208, 221, 222, 243, 253, 260, 263, 264, 272, 274, 282, 285, 297, 300, 319, 323, 324, 327, 332, 332, 344, 345, 362, 370, 374, 377, 377, 384, 385, 389, 390, 391, 402, 408, 429, 430, 461, 469, 481, 485, 539, 542, 547, 549, 573, 574, 578, 581], "ζ = 1/2": [40, 40, 44, 44, 59, 59, 70, 70, 73, 73, 76, 76, 78, 78, 84, 84, 86, 86, 98, 98, 99, 99, 120, 120, 124, 124, 139, 139, 151, 151, 172, 172, 176, 176, 191, 191, 209, 209, 234, 234, 258, 258, 265, 265, 277, 277, 279, 279, 302, 302, 323, 323, 323, 323, 333, 333, 345, 345, 366, 366, 377, 377, 384, 384, 390, 390, 391, 391, 398, 398, 427, 427, 465, 465, 483, 483, 540, 540, 548, 548, 574, 574, 580, 580]}, "(0, ζ, 0)": {"ζ = 0": [0, 0, 0, 51, 64, 67, 68, 68, 69, 69, 73, 77, 78, 79, 84, 86, 92, 92, 94, 97, 101, 101, 114, 120, 124, 129, 140, 149, 153, 160, 167, 170, 172, 176, 185, 186, 214, 215, 235, 240, 245, 263, 267, 273, 274, 282, 282, 289, 290, 297, 315, 324, 327, 328, 330, 332, 344, 345, 359, 363, 377, 377, 379, 380, 384, 385, 389, 390, 413, 422, 431, 434, 461, 471, 481, 486, 542, 542, 543, 546, 573, 575, 576, 581], "ζ = 1/4*": [57, 59, 72, 75, 76, 87, 89, 91, 92, 93, 101, 107, 109, 112, 118, 119, 119, 123, 124, 128, 133, 138, 142, 143, 150, 151, 153, 157, 159, 162, 168, 169, 171, 177, 178, 184, 208, 215, 231, 235, 248, 257, 268, 271, 284, 286, 312, 316, 328, 330, 334, 335, 340, 346, 348, 348, 355, 355, 358, 361, 371, 371, 374, 379, 388, 398, 405, 414, 416, 417, 428, 429, 440, 453, 458, 458, 507, 516, 518, 532, 537, 538, 542, 543], "ζ = 1/2": [77, 77, 79, 79, 85, 85, 88, 88, 110, 110, 111, 111, 119, 119, 125, 125, 128, 128, 128, 128, 137, 137, 144, 144, 155, 155, 163, 163, 189, 189, 194, 194, 201, 201, 206, 206, 223, 223, 231, 231, 237, 237, 248, 248, 298, 298, 298, 298, 318, 318, 330, 330, 332, 332, 341, 341, 356, 356, 370, 370, 382, 382, 391, 391, 396, 396, 399, 399, 420, 420, 425, 425, 431, 431, 433, 433, 516, 516, 517, 517, 531, 531, 532, 532]}, "(0, 0, ζ)": {"ζ = 0": [0, 0, 0, 51, 64, 67, 68, 68, 69, 69, 73, 77, 78, 79, 84, 86, 92, 92, 94, 97, 101, 101, 114, 120, 127, 129, 146, 149, 153, 160, 167, 170, 172, 176, 185, 186, 214, 216, 235, 240, 245, 252, 267, 273, 274, 282, 282, 289, 290, 297, 315, 324, 327, 328, 330, 332, 344, 345, 352, 359, 364, 377, 377, 384, 384, 385, 389, 390, 413, 422, 431, 434, 461, 467, 481, 486, 538, 542, 546, 548, 573, 576, 581, 582], "ζ = 1/4*": [19, 19, 35, 47, 55, 62, 66, 69, 71, 74, 75, 79, 80, 81, 82, 87, 87, 92, 94, 96, 100, 102, 106, 119, 133, 137, 138, 146, 157, 162, 163, 170, 174, 177, 185, 186, 213, 215, 239, 241, 250, 254, 267, 268, 271, 282, 283, 285, 293, 298, 312, 322, 325, 326, 328, 340, 344, 345, 346, 360, 374, 375, 376, 384, 385, 386, 389, 390, 414, 420, 431, 433, 462, 467, 481, 485, 538, 541, 547, 548, 572, 578, 578, 583], "ζ = 1/2": [36, 36, 38, 38, 64, 64, 67, 67, 72, 72, 76, 76, 80, 80, 84, 84, 85, 85, 92, 92, 98, 98, 118, 118, 132, 132, 143, 143, 160, 160, 166, 166, 177, 177, 185, 185, 213, 213, 243, 243, 259, 259, 260, 260, 276, 276, 283, 283, 297, 297, 313, 313, 327, 327, 331, 331, 346, 346, 355, 355, 374, 374, 382, 382, 387, 387, 388, 388, 416, 416, 432, 432, 465, 465, 483, 483, 540, 540, 548, 548, 574, 574, 582, 582]}}, "density_of_states": {"bin_width_cm-1": 40, "percent_of_modes": [0, 7, 14, 12, 9, 6, 5, 6, 10, 11, 7, 3, 3, 6, 1]}, "mean_frequency_cm-1": 268, "mean_frequency_by_element_cm-1": {"Ba": 115, "Ho": 140, "O": 370}, "debye_temperature_of_the_mean_frequency_K": 513, "widest_gap_cm-1": 15, "branch_groups": [{"branches": 76, "range_cm-1": [0, 486], "kinetic_energy_percent": {"O": 53, "Ho": 31, "Ba": 16}}, {"branches": 8, "range_cm-1": [501, 583], "kinetic_energy_percent": {"O": 98}}], "zero_point_energy_meV_per_atom": 49.8, "vibrational_free_energy_meV_per_atom": {"50 K": 49, "100 K": 47, "200 K": 34, "298 K": 12, "600 K": -94, "1000 K": -293}, "vibrational_entropy_J_per_K_mol_atoms": {"50 K": 2.2, "100 K": 7.4, "200 K": 17.4, "298 K": 25.2, "600 K": 41.2, "1000 K": 53.6}, "isochoric_heat_capacity_J_per_K_mol_atoms": {"50 K": 4.7, "100 K": 10.7, "200 K": 18.0, "298 K": 21.2, "600 K": 23.9, "1000 K": 24.5}, "isochoric_specific_heat_at_298_K_J_per_g_K": 0.279, "mean_on_site_force_constant_N_per_m": {"Ba": 124, "Ho": 233, "O": 139}, "rms_displacement_along_one_axis_at_298_K_Å": {"Ba": 0.078, "Ho": 0.064, "O": 0.08}, "rms_displacement_along_one_axis_at_0_K_Å": {"Ba": 0.035, "Ho": 0.03, "O": 0.057}, "rms_displacement_by_axis_at_298_K_Å": {"Ba": {"a": 0.075, "b": 0.075, "c": 0.083}, "Ho": {"a": 0.067, "b": 0.061, "c": 0.065}, "O": {"a": 0.082, "b": 0.074, "c": 0.082}}}, "structure": {"cell": {"a": 10.371, "b": 3.432, "c": 12.053}, "sites": [["Ba", "4c", 0.2469, 0.25, 0.1492], ["Ho", "4c", 0.0736, 0.25, 0.3891], ["Ho", "4c", 0.0779, 0.25, 0.8913], ["O", "4c", 0.0701, 0.25, 0.5742], ["O", "4c", 0.2905, 0.25, 0.8423], ["O", "4c", 0.385, 0.25, 0.518], ["O", "4c", 0.4813, 0.25, 0.2828]], "relaxed_in": "r²SCAN", "starting_structure": "a calculated one from the Materials Project"}, "ground_state": {"method": "r²SCAN", "program": "our DFT code", "energy_above_hull_meV_per_atom": 0, "magnetic_order_without_4f_moments": "none"}, "notes_on_the_results": {"notes": ["The zone's boundary is listed only where a wave doubles the cell. The softest mode there has 60% of its kinetic energy on Ho and 31% on Ba, and moves the atoms mostly along b.", "The remaining notes are on the crystal's structure and ground state.", "Learned potentials relaxed some other structures of this formula and put them higher, and DFT didn't calculate them, so one may still be lower."]}, "run_times": {"this_property": ["Our DFT code, r²SCAN single point (28 atoms, 32 k-points): 37 s on 4 vCPUs (AMD EPYC).", "Our DFT code, r²SCAN single point, 114 runs: from 11 s (28 atoms, 32 k-points) to 61 s (56 atoms, 16 k-points) on 16 vCPUs (AMD EPYC), summing to 44 min.", "Our DFT code, r²SCAN DFPT permittivity and Born charges with their ground state (28 atoms, 24 k-points, 24-point k-mesh for the field's response in a reduced basis): 2.7 min on 16 vCPUs (AMD EPYC).", "phonopy, phonon spectrum and thermal properties from given force constants (28 atoms): 9 s on 4 vCPUs (Intel Xeon).", "phonopy, phonon density of states from given force constants (28 atoms): 2 s on 4 vCPUs (Intel Xeon).", "phonopy, phonon dispersion from given force constants (28 atoms): 2 s on 4 vCPUs (Intel Xeon).", "Together these used 12 vCPU-hours."]}}